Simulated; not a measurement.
{"material": "amorphous Hf₅₄La₂₈Mg₁₈ oxide", "family": "amorphous high-κ oxides", "design": {"base": "Hf", "second": "La", "second_percent": 28, "third": "Mg", "third_percent": 18, "fourth": null, "fourth_percent": 0, "nitrogen": 0}, "nominal_atomic_percent": {"Hf": 20.15, "La": 10.45, "Mg": 6.72, "O": 62.69}, "method": "The learned potential PET-MAD-S 1.6 cooled 6 melts of about 99 atoms (starting temperature 4400 to 4500 K) at 96 to 290 K/ps, with its pressure corrected to DFT's, to 45% of their starting temperature, and then to 300 K in a few ps. r²SCAN+rVV10 then relaxed each glass's atoms and volume at 0 K. Springs kept the hot anions from pairing. So fast a quench leaves more disorder than a real glass has, and the composition may really crystallise or unmix. VASP then calculated the cells in r²SCAN+rVV10 at one k-point, without spin. A cell counts as relaxed if no force is over 0.15 eV/Å. A learned potential proposes how the ions follow a strain or a field, and directions in which it slides are pinned. That can leave one cell's modulus a fifth too high. The moduli are Voigt's averages, an upper bound. Neighbours are counted within 1.32 times the cation's usual distance to its three nearest anions, and their means are over the cations. The mean bond length averages each kind of bond's median. The formation energy is from the elements' crystals and molecules, whose runs had their own cutoff and k-meshes, with no correction. The electrons' responses are plain r²SCAN's. The spectrum is of independent electrons on a finer mesh, with the empty bands raised by HSE06's shift. Tauc's line is fitted where α is 30,000 to 200,000 per cm, and no gap is given where it ends well below the cells' lowest transitions. The index is at 633 nm, from ε∞ in a finite field, with that spectrum's dispersion.", "check_against_measurements": {"summary": "Against measurements on dense films and bulk glasses of oxides and oxynitrides, this method's mean error, and its root-mean-square error in a change, were: density 1% low and 5% (45 cases); Young's modulus 18% low and 21% (29 cases); index 1% high and 3% (34 cases); dielectric constant κ 3% low and 37% (76 cases); Tauc gap 13% low and 23% (31 cases, and 1 with no value). Over amorphous materials of all sorts, they were 1% high and 2% for 50 bond lengths, and 1% high and 13% for 53 coordination numbers. No formation energy or thermal conductivity was compared.", "properties": {"density": {"bar": "met", "least_change_taken_as_resolved": "12%"}, "Young's modulus": {"bar": "missed, with an error in a change of 21% (23% among films), against a bar of 11% and 64% for predicting no change", "least_change_taken_as_resolved": "26%"}, "refractive index": {"bar": "missed, with an error in a change of 4.1% among films, against a bar of 3.5% and 19% for predicting no change", "least_change_taken_as_resolved": "7%"}, "dielectric constant κ": {"bar": "missed, with an error in a change of 37% (45% among films), against a bar of 15% and 90% for predicting no change", "least_change_taken_as_resolved": "57%"}, "Tauc gap": {"bar": "missed, with an error in a change of 23%, against a bar of 9% and 39% for predicting no change", "least_change_taken_as_resolved": "26%"}, "mean bond length": {"bar": "missed, with an error in a change of 2.7% among films, against a bar of 2% and 22% for predicting no change", "least_change_taken_as_resolved": "4%"}, "mean coordination number": {"bar": "missed, with an error in a change of 13% (15% among films), against a bar of 10% and 69% for predicting no change", "least_change_taken_as_resolved": "17%"}}}, "density_g_per_cm3": {"mean": 7.682, "standard_error": 0.09, "cells": 6}, "youngs_modulus_gpa": {"mean": 114.405, "standard_error": 6.129, "cells": 6}, "refractive_index": {"mean": 2.024, "standard_error": 0.01, "cells": 4}, "static_dielectric_constant": {"mean": 20.032, "standard_error": 0.575, "cells": 4}, "tauc_gap_ev": {"mean": 5.463, "standard_error": 0.046, "cells": 4}, "mean_coordination": {"mean": 6.216, "standard_error": 0.075, "cells": 6}, "mean_bond_length_angstrom": {"mean": 2.224, "standard_error": 0.004, "cells": 6}, "formation_energy_ev_per_atom": {"mean": -3.635, "standard_error": 0.01, "cells": 6}, "reuss_lower_bound_on_youngs_modulus_gpa": 101.896, "neighbours": {"Hf": {"O": {"number": 6.017, "median_distance_angstrom": 2.089}}, "La": {"O": {"number": 7.371, "median_distance_angstrom": 2.519}}, "Mg": {"O": {"number": 5.025, "median_distance_angstrom": 2.041}}, "O": {"Hf": {"number": 1.936, "median_distance_angstrom": 2.089}, "La": {"number": 1.225, "median_distance_angstrom": 2.519}, "Mg": {"number": 0.539, "median_distance_angstrom": 2.041}}}, "spectrum": {"note": "Near and below the gap it includes the defect states that so fast a quench leaves.", "photon_energy_ev": [4.5, 5.0, 5.5, 6.0, 6.5, 7.0, 7.5, 8.0, 8.5], "epsilon_2": [0.0, 0.0, 0.032, 0.39, 1.318, 2.944, 4.211, 4.772, 4.995]}, "notes_on_the_results": {"remarks": ["1 of the 6 melts showed Bragg peaks at first, and ended amorphous only when cooled again, faster.", "HSE06's highest filled and lowest empty levels at Γ, which may be a defect's, lie 5.39, 5.15, 5.17, 5.57 eV apart in the cells. It puts the six levels on each side of the gap 1.11 eV further apart, on average, than r²SCAN does.", "Tauc's line is fitted to the cells' mean r²SCAN spectrum of independent electrons, raised by that much, where α is 30,000 to 200,000 cm⁻¹. α first reaches 10,000 cm⁻¹ at 5.65 eV and 100,000 cm⁻¹ at 6.30 eV.", "The cells' own indices are 2.024, 2.004, 2.051, 2.015, and those cells' mean density is 7.611 g/cm³."]}, "run_times": ["melt and quench on the learned potential PET-MAD-S 1.6 (with VASP's single points, to correct its pressure), 6 runs (97 to 104 atoms): 7,491 to 9,339 s each on 4 vCPUs (AMD EPYC).", "r²SCAN+rVV10 relaxation in VASP, 6 runs (97 to 104 atoms): 344 to 1,194 s each on 16 vCPUs (AMD EPYC, Intel Xeon).", "r²SCAN response to a field in VASP, 4 runs (97 to 104 atoms): 2,449 to 3,075 s each on 16 vCPUs (AMD EPYC).", "r²SCAN+rVV10 force constants in VASP, 4 runs (97 to 104 atoms): 813 to 1,900 s each on 16 vCPUs (AMD EPYC, Intel Xeon).", "r²SCAN+rVV10 elastic constants in VASP, 6 runs (97 to 104 atoms): 991 to 3,153 s each on 16 vCPUs (AMD EPYC, Intel Xeon).", "HSE06 levels in VASP, 4 runs (97 to 104 atoms): 376 to 604 s each on 16 vCPUs (AMD EPYC).", "r²SCAN optical spectrum in VASP, 4 runs (97 to 104 atoms): 721 to 1,415 s each on 16 vCPUs (AMD EPYC, Intel Xeon)."]}